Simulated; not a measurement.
{"formula": "SrScO(BO3)", "space_group": "Pnma", "property": "spin–orbit splittings at the band edges", "method": {"name": "r²SCAN with spin–orbit coupling", "program": "dft", "known_error": "In our tests on 11 semiconductors with no atom heavier than tellurium, r²SCAN's split-off energies were typically 5% under the measured ones (in Carrier and Wei, arXiv:cond-mat/0403409), while its gaps are usually too narrow, and its spin splittings have had only one test against measurement (Sakano et al., arXiv:1205.3005)."}, "notes": ["The bands, and so the gap, were made self-consistent with spin–orbit coupling, with no atom moved.", "The crystal has an inversion, which with time reversal keeps every level twofold, so no band's spins are split.", "The remaining notes are on the crystal's structure and ground state.", "The gap in r²SCAN is typically 20 to 30% too narrow, by our tests."], "structure": {"cell": {"a": 10.746, "b": 3.389, "c": 9.623}, "sites": [["Sr", "4c", 0.0913, 0.25, 0.1544], ["Sc", "4c", 0.11, 0.25, 0.5596], ["B", "4c", 0.1954, 0.25, 0.8595], ["O", "4c", -0.007, 0.25, 0.3878], ["O", "4c", 0.0704, 0.25, 0.8845], ["O", "4c", 0.2435, 0.25, 0.7264], ["O", "4c", 0.2759, 0.25, 0.9734]], "relaxed_in": "r²SCAN", "starting_structure": "a guess, made by putting other elements into a known structure and scaling its cell"}, "values": {"r²SCAN_gap_without_the_coupling_eV": 4.61, "r²SCAN_gap_with_the_coupling_eV": 4.61, "valence_top_at": "Γ", "conduction_bottom_at": "Γ", "valence_spin_splitting_meV": 0, "valence_spin_splitting_coefficient_α_eV_Å": 0, "conduction_spin_splitting_meV": 0, "conduction_spin_splitting_coefficient_α_eV_Å": 0}, "ground_state": {"method": "r²SCAN", "program": "dft", "energy_above_hull_meV_per_atom": 31, "magnetic_order": "none"}, "notes_on_the_results": {"notes": ["Without the coupling, neither edge is a threefold level that lies clear of the other bands, so no split-off energy is given."]}, "run_times": {"this_property": ["r²SCAN+SOC single point with band energies (28 atoms, 32 k-points, with a search for the band edges over many further k-points): 40 s on 16 vCPUs (AMD EPYC)."]}}